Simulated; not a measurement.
{"formula": "EuZn2Si2", "space_group": "I4/mmm", "property": "electric field gradients and quadrupole couplings", "method": {"name": "r²SCAN", "program": "dft", "known_error": "In our tests on 74 crystals, none a known magnet or with a U, 83 quadrupole couplings lay typically 10% from the measured ones, but small ones can be far off, and in four salts with nearly degenerate d orbitals Fe's Mössbauer splittings were mostly 1.6 to 3 times too large."}, "notes": ["The gradients are for atoms at rest. Vzz is the tensor's principal value of largest size. A coupling is the size of eQVzz/h, for the isotope's tabulated quadrupole moment Q (Stone, IAEA, INDC(NDS)-0833, 2021).", "Spin–orbit coupling is left out, which can move the gradients at and beside Eu. In our tests it moved some heavy elements' by next to nothing, and Bi's in Bi₂Se₃ by over half.", "We haven't compared a gradient at Eu with measurement, so the known error doesn't cover it.", "The gradients are those of the magnetic state, whose order, uneven filling of the orbitals or slight distortion can give a site a gradient or an asymmetry that the structure's symmetry forbids. Where it makes a site's atoms differ, the largest is given. An NQR line leaves out the hyperfine field of that order, which would split it.", "The remaining notes are on the crystal's structure and ground state.", "r²SCAN puts Eu's filled 4f levels too high, which narrows the gap of a compound of divalent Eu or closes it, and its volume can be 5% too small.", "r²SCAN can choose the wrong magnetic order in a metal."], "caution": "Some of these results are doubtful; see the notes after them.", "values": {"sites": {"Eu": {"Vzz_1e21_V_per_m2": 4.43, "asymmetry": 0.0, "isotope": "151Eu", "quadrupole_coupling_size_MHz": 96.7, "highest_NQR_line_MHz": 29.0}, "Zn": {"Vzz_1e21_V_per_m2": -2.98, "asymmetry": 0.0, "Vzz_axis": "along c", "isotope": "67Zn", "quadrupole_coupling_size_MHz": 8.8, "highest_NQR_line_MHz": 2.64}, "Si": {"Vzz_1e21_V_per_m2": 1.93, "asymmetry": 0.0}}}, "structure": {"cell": {"a": 4.236, "c": 10.128}, "sites": [["Eu", "2a", 0, 0, 0], ["Zn", "4d", 0, 0.5, 0.25], ["Si", "4e", 0, 0, 0.3835]], "relaxed_in": "r²SCAN", "starting_structure": "a calculated one from the Materials Project"}, "ground_state": {"method": "r²SCAN", "program": "dft", "energy_above_hull_meV_per_atom": 0, "magnetic_order": "ferromagnetic"}, "notes_on_the_results": {"notes": ["At Eu and Si, a coarser mesh of k-points may change the gradient by up to a quarter, or by 0.04 × 10²¹ V/m² where it is small.", "The remaining notes are on the crystal's structure and ground state.", "Learned potentials relaxed some other structures of this formula and put them higher, and DFT didn't calculate them, so one may still be lower."]}, "run_times": {"this_property": ["r²SCAN single point with electric field gradients (5 atoms, 4,608 k-points, spin-polarised): 38 s on 16 vCPUs (AMD EPYC).", "r²SCAN single point with electric field gradients (5 atoms, 2,025 k-points, spin-polarised): 38 s on 4 vCPUs (AMD EPYC).", "Together these used 13 vCPU-minutes."]}}